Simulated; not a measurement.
{"formula": "Ca3Ir4Ge4", "space_group": "Immm", "property": "Mössbauer parameters", "of": {"nucleus": "193Ir"}, "method": {"name": "r²SCAN", "program": "dft", "known_error": "These runs use's own PAW data, which differ from the ground state's."}, "notes": ["Spin–orbit coupling is left out, which can move the gradients at and beside Ir. In our tests it moved some heavy elements' by next to nothing, and Bi's in Bi₂Se₃ by over half."], "structure": {"cell": {"a": 4.099, "b": 4.191, "c": 25.069}, "sites": [["Ca", "2a", 0, 0, 0], ["Ca", "4j", 0.5, 0, 0.146], ["Ir", "4i", 0, 0, 0.2494], ["Ir", "4j", 0.5, 0, 0.4006], ["Ge", "4i", 0, 0, 0.4493], ["Ge", "4j", 0.5, 0, 0.3033]], "relaxed_in": "r²SCAN", "starting_structure": "a calculated one from the Alexandria database"}, "values": {"sites": {"Ir1": {"isomer_shift_mm_per_s": -0.39, "quadrupole_splitting_mm_per_s": 3.22, "Vzz_1e21_V_per_m2": 20.9, "asymmetry": 0.06, "Vzz_axis": "along c"}, "Ir2": {"isomer_shift_mm_per_s": 0.85, "quadrupole_splitting_mm_per_s": -4.28, "Vzz_1e21_V_per_m2": -25.2, "asymmetry": 0.79, "Vzz_axis": "along c (towards a neighbouring Ge)"}}, "mean_isomer_shift_mm_per_s": 0.23}, "ground_state": {"method": "r²SCAN", "program": "dft", "energy_above_hull_meV_per_atom": 44, "magnetic_order": "none"}, "notes_on_the_results": {"notes": ["The parameters are for atoms at rest. Velocities are for the γ ray of 73 keV. The splitting has the sign of eQVzz, for the ground level's tabulated quadrupole moment Q of +751 mb (Stone, IAEA, INDC(NDS)-0833, 2021). A site's number counts its element's sites in the structure's order.", "By Löwdin's projections in the DFT code, Ir1's d orbitals hold 8.13 electrons, and dxy + dx²−y² − (dxz + dyz)/2 − dz² is −0.22, with z along the axis of Vzz; Ir2's d orbitals hold 8.24 electrons, and dxy + dx²−y² − (dxz + dyz)/2 − dz² is +0.14, with z along the axis of Vzz. These counts move charge from anions to cations, so they compare only between sites with like neighbours, and to about 0.03 electron. A positive imbalance makes Vzz more positive, but uneven p orbitals, which aren't counted, often outweigh it.", "The isomer shift is against Ir metal, from the density at the nucleus by a straight line that is fitted to the measured shifts of 7 sites. So few sites make the known error itself unsure, and five of them are complex ions, which we calculated in salts of our own choice.", "The remaining notes are on the crystal's structure and ground state.", "The crystal lies 44 meV per atom above another structure of this formula, one from the Materials Project in space group I-43m."]}, "run_times": {"this_property": ["r²SCAN single point with electric field gradients (11 atoms, 960 k-points): 73 s on 4 vCPUs (Intel Xeon).", "r²SCAN single point with electric field gradients on a coarser k-mesh as a check (11 atoms, 400 k-points): 50 s on 4 vCPUs (Intel Xeon).", "r²SCAN single point (11 atoms, 392 k-points): 73 s on 4 vCPUs (Intel Xeon).", "Together these used 13 vCPU-minutes."]}}